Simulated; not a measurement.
{"formula": "Cu4HfS4", "space_group": "I-42m", "property": "Seebeck coefficient against doping and temperature", "of": {"carriers": "holes"}, "method": {"name": "Boltzmann equation at a constant relaxation time, on r²SCAN's bands with spin–orbit coupling", "program": "The DFT code and BoltzTraP2 26.3.1", "known_error": "In our only tests with gaps over 1 eV in r²SCAN, on three oxides and TiCoSb, whose gaps reach 2.2 eV, it fell short of all 14 measured coefficients, typically by a third."}, "notes": ["BoltzTraP2 interpolated the bands from 168 k-points that symmetry leaves distinct, and misses further points near the edges by about 1 meV.", "Each mass is that of one parabolic band with as many holes and the same conductivity or Seebeck coefficient.", "The values without an axis are for grains of all orientations side by side.", "While one sign of carrier conducts, the coefficient depends on how the relaxation time changes with energy, and not on its length. The second set of values has scattering in proportion to the density of states, which in doped crystals missed measurements by more, nearly always falling short, and sometimes had the wrong sign.", "Doping only moves the Fermi level in the static crystal's bands, which is crude at 10²¹ per cm³. Phonon drag and polarons are left out, and whether the crystal can be so doped or so heated isn't calculated.", "The remaining notes are on the crystal's structure and ground state.", "r²SCAN puts Cu's and Ag's filled d levels too high, so such a compound's gap is typically 0.6 to 1.1 eV too narrow, and can close."], "caution": "Some of these results are doubtful; see the notes after them.", "structure": {"cell": {"a": 5.525, "c": 10.73}, "sites": [["Cu", "4c", 0, 0.5, 0], ["Cu", "4e", 0, 0, 0.2596], ["Hf", "2a", 0, 0, 0], ["S", "8i", 0.2501, 0.2501, 0.3724]], "relaxed_in": "r²SCAN", "starting_structure": "a calculated one from the Alexandria database"}, "values": {"net_doping_per_cm3": [1e+18, 1e+19, 1e+20, 1e+21], "seebeck_coefficient_microvolt_per_K": {"300 K": [636, 440, 260, 144], "600 K": [790, 592, 397, 216], "900 K": [842, 644, 446, 252]}, "seebeck_coefficient_with_scattering_by_density_of_states_microvolt_per_K": {"300 K": [518, 322, 142, 44], "600 K": [660, 463, 270, 118], "900 K": [750, 552, 356, 181]}, "seebeck_coefficient_by_axis_microvolt_per_K": {"a": {"300 K": [640, 443, 263, 142], "600 K": [790, 592, 396, 215], "900 K": [842, 644, 446, 253]}, "c": {"300 K": [628, 432, 256, 148], "600 K": [791, 593, 398, 218], "900 K": [842, 644, 446, 252]}}, "conductivity_over_relaxation_time_1e18_per_ohm_m_s": {"300 K": [0.012, 0.12, 1.1, 10], "600 K": [0.0098, 0.098, 0.97, 9.3], "900 K": [0.0084, 0.084, 0.83, 8.0]}, "conductivity_over_relaxation_time_by_axis_1e18_per_ohm_m_s": {"a": {"300 K": [0.012, 0.12, 1.1, 11], "600 K": [0.01, 0.1, 0.99, 9.4], "900 K": [0.0085, 0.085, 0.85, 8.2]}, "c": {"300 K": [0.012, 0.11, 1.1, 9.7], "600 K": [0.0095, 0.095, 0.94, 8.9], "900 K": [0.0081, 0.081, 0.81, 7.8]}}, "fermi_level_below_the_valence_band_top_eV": {"300 K": [-0.12, -0.06, 0.01, 0.1], "600 K": [-0.31, -0.2, -0.07, 0.06], "900 K": [-0.54, -0.37, -0.19, 0.0]}, "conductivity_mass_in_electron_masses": {"300 K": [2.4, 2.4, 2.5, 2.7], "600 K": [2.9, 2.9, 2.9, 3.0], "900 K": [3.4, 3.4, 3.4, 3.5]}, "seebeck_mass_in_electron_masses": {"300 K": [3.0, 3.1, 3.4, 5.8], "600 K": [5.0, 5.0, 5.1, 5.5], "900 K": [5.0, 5.0, 5.0, 5.0]}, "highest_power_factor_over_relaxation_time_1e10_W_per_m_K2_s": {"300 K": 21, "600 K": 43, "900 K": 51}, "doping_at_that_power_factor_per_cm3": {"300 K": 1e+21, "600 K": 1e+21, "900 K": 1e+21}, "seebeck_coefficient_at_that_power_factor_microvolt_per_K": {"300 K": 144, "600 K": 216, "900 K": 252}, "gap_of_these_bands_eV": 1.89}, "ground_state": {"method": "r²SCAN", "program": "dft", "energy_above_hull_meV_per_atom": 57, "magnetic_order": "none"}, "notes_on_the_results": {"notes": ["The bands have a gap of 1.89 eV, against a gap of 1.97 eV without spin–orbit coupling.", "Within 0.3 eV of their top, the valence bands have maxima at Γ (one valley), at Γ (one valley, 0.11 eV lower), at Γ (one valley, 0.13 eV lower) and at the zone-boundary point k = (0.5, 0.5, 0) (2 valleys, 0.22 eV lower). Here k is in the reciprocal axes of the conventional cell. Valleys with a barrier of under 15 meV between them count as one.", "The highest power factor is sought among the dopings of 10¹⁷ to 10²¹ per cm³ that give the coefficient the carriers' own sign, and leave the Fermi level within 0.5 eV of the gap. At 300, 600 and 900 K it is still rising at one of those limits."]}, "run_times": {"this_property": ["r²SCAN+SOC single point with band energies, 3 runs (9 atoms, 75 k-points): from 18 s (bands at 30 k-points) to 42 s (bands at 113 k-points) on 16 vCPUs (Intel Xeon), summing to 87 s.", "BoltzTraP2, band interpolation and Boltzmann transport (9 atoms, 24 bands, 168 irreducible k-points): 9 s on 4 vCPUs (AMD EPYC).", "BoltzTraP2, band interpolation and search for valleys (9 atoms, 24 bands, 168 irreducible k-points): 3 s on 4 vCPUs (AMD EPYC).", "Together these used 24 vCPU-minutes."]}}